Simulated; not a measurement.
{"formula": "BaSnAs2", "space_group": "I-42d", "property": "spin–orbit splittings at the band edges", "method": {"name": "r²SCAN with spin–orbit coupling", "program": "dft", "known_error": "In our tests on 11 semiconductors with no atom heavier than tellurium, r²SCAN's split-off energies were typically 5% under the measured ones (in Carrier and Wei, arXiv:cond-mat/0403409), while its gaps are usually too narrow, and its spin splittings have had only one test against measurement (Sakano et al., arXiv:1205.3005)."}, "notes": ["The bands, and so the gap, were made self-consistent with spin–orbit coupling, with no atom moved.", "Coordinates of k are in the reciprocal axes of the conventional cell."], "caution": "The crystal's structure or ground state is in some doubt; see the notes after the results.", "structure": {"cell": {"a": 7.686, "c": 8.42}, "sites": [["Ba", "4a", 0, 0, 0], ["Sn", "4b", 0, 0, 0.5], ["As", "8d", 0.3195, 0.25, 0.125]], "relaxed_in": "r²SCAN+rVV10", "starting_structure": "a calculated one from the Alexandria database"}, "values": {"r²SCAN_gap_without_the_coupling_eV": 0.66, "r²SCAN_gap_with_the_coupling_eV": 0.64, "valence_top_at": "Γ", "conduction_bottom_at": "near k = (0.65, 0, 0)", "valence_spin_splitting_meV": 0, "valence_spin_splitting_coefficient_α_eV_Å": 0.09, "conduction_spin_splitting_meV": 13}, "ground_state": {"method": "r²SCAN+rVV10", "program": "dft", "energy_above_hull_meV_per_atom": 51, "magnetic_order": "none"}, "notes_on_the_results": {"notes": ["Without the coupling, neither edge is a threefold level that lies clear of the other bands, so no split-off energy is given.", "Spins at the valence edge: the band's two branches lie within 1 meV of each other. Near Γ they part by 2αk, with a linear coefficient α of 0.09 eV Å across [0 0 1] and next to nothing along it. The spins turn the opposite way to k as k goes round the point, in Dresselhaus's pattern. Their component along any one axis makes up at most 50% of their squared length, with each direction of k weighted by its splitting squared. Rashba's pattern makes up 0% of the spins' squared length, with the same weights.", "Spins at the conduction edge: the band's two branches lie 13 meV apart. The edge is a valley away from the k-points at which time reversal makes them meet, so it has no linear coefficient.", "The remaining notes are on the crystal's structure and ground state.", "Another structure of this formula, one from Alexandria in space group C2/c, lies 44 meV per atom below the crystal.", "At its size, the gap in r²SCAN+rVV10 is typically 20 to 40% too narrow, by our tests, and can be under half the real one."]}, "run_times": {"this_property": ["r²SCAN single point, 2 runs (8 atoms): 7 s (45 k-points) and 12 s (192 k-points) on 4 vCPUs (AMD EPYC).", "r²SCAN single point with band energies, 3 runs (8 atoms, 5×5×5 k-mesh): from 14 s (bands at 14 k-points) to 23 s (bands at 59 k-points) on 4 vCPUs (AMD EPYC), summing to 52 s.", "r²SCAN+SOC single point with band energies (8 atoms, 4×4×4 k-mesh, with a search for the band edges over many further k-points): 23 s on 16 vCPUs (AMD EPYC).", "Together these used 11 vCPU-minutes."]}}